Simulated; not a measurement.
{"formula": "Sr2Pd6SnB", "space_group": "R-3m", "property": "relaxed structure and formation energy", "method": {"name": "r²SCAN", "program": "dft", "known_error": "On alloys and other crystals with few anions or none in our tests, it missed measured formation enthalpies by 0.05 eV per atom and volumes by 1.5% on average. Its competing phases and elements may have used any of our builds. Put on one zero, their energies agreed within 0.13 meV per atom in nine of ten, but about one magnetic run in fifty ended in another state."}, "notes": ["A learned potential took the relaxation's first steps, and DFT finished it. No distortion of lower symmetry was looked for, except any that an order of spins or orbitals brings, so the crystal may be unstable against one.", "The values with spin–orbit coupling rest on a further run, with no atom moved. All the others leave it out.", "The hull is built from a list of measured and predicted phases of these elements, in the same method. Most of those were relaxed by a learned potential and then loosely by DFT, which in a few left the potential's cell as it was.", "In our tests the cohesive energies of 22 transition metals missed by 0.4 eV per atom on average, and a compound carries its elements' errors in proportion.", "The states at the Fermi level are averaged over about 0.1 eV.", "Our list of phases has no other structure of this formula, so none was compared.", "r²SCAN puts grey tin, the reference for Sn, about 0.1 eV per atom too far below white tin, the metal (against the real difference in Mehl et al., arXiv:2010.07168). So a metal's formation energy can be about 0.1 eV too high for each Sn atom, as our fit to measured intermetallics also finds, with a wide scatter. That changes its energy above the hull only where elemental Sn is a competing phase."], "values": {"formation_energy_eV_per_atom": -0.62, "energy_above_hull_meV_per_atom": 11, "cohesive_energy_eV_per_atom": 4.38, "band_gap_eV": 0.0, "states_at_fermi_level_per_eV_per_atom": 0.39, "unenhanced_sommerfeld_coefficient_mJ_per_K2_per_mol_of_atoms": 0.92, "density_g_per_cm3": 8.01, "volume_Å3_per_atom": 19.56, "magnetic_order": "none", "formation_energy_with_spin_orbit_eV_per_atom": -0.616, "band_gap_with_spin_orbit_eV": 0.0, "states_at_fermi_level_with_spin_orbit_per_eV_per_atom": 0.39, "dimensions_of_bonding": 3, "is_polar": false, "nearest_neighbours_Å": {"Pd–B": 2.09, "Pd–Sn": 2.68, "Sr–Pd": 3.12}, "neighbours": {"Sr": "12 Pd (6 at 3.12, 3 at 3.60 and 3 at 3.71 Å) and 3 Sn at 3.60 Å", "Pd": "1 B at 2.09 Å, 1 Sn at 2.68 Å, 6 Pd (2 at 2.83, 2 at 2.84 and 2 at 3.08 Å) and 4 Sr (2 at 3.12, 1 at 3.60 and 1 at 3.71 Å)", "Sn": "6 Pd at 2.68 Å and 6 Sr at 3.60 Å [distorted icosahedron]", "B": "6 Pd at 2.09 Å [BPd₆ octahedron, angles 85 to 95°]"}, "lowest_mixture_of_other_formulas": [{"formula": "SrPd4B", "space_group": "Pnma", "share_of_atoms": 0.6, "formation_energy_eV_per_atom": -0.554, "structure_is_from": "the Materials Project"}, {"formula": "SrPd2Sn", "space_group": "Pnma", "share_of_atoms": 0.4, "formation_energy_eV_per_atom": -0.744, "structure_is_from": "Alexandria"}], "energy_above_that_mixture_meV_per_atom": 11}, "structure": {"cell": {"a": 5.911, "c": 19.389}, "sites": [["Sr", "6c", 0, 0, 0.2749], ["Pd", "18h", 0.1595, 0.8405, 0.1097], ["Sn", "3a", 0, 0, 0], ["B", "3b", 0, 0, 0.5]], "relaxed_in": "r²SCAN", "before_relaxation": {"source": "a calculated one from the Alexandria database", "space_group": "R-3m", "cell": {"a": 5.956, "c": 19.589}, "sites": [["Sr", "6c", 0, 0, 0.2752], ["Pd", "18h", 0.1601, 0.8399, 0.1093], ["Sn", "3a", 0, 0, 0], ["B", "3b", 0, 0, 0.5]]}}, "notes_on_the_results": {"notes": ["The formation energy is relative to fcc Sr (ferromagnetic in r²SCAN, unlike the real metal; the moments lower that metal by about 8 meV per Sr atom), fcc Pd (ferromagnetic in r²SCAN, unlike the real metal; the moments lower that metal by about 10 meV per Pd atom), grey Sn and α-rhombohedral B.", "No lower state came from starting with parallel spins."]}, "run_times": {"relaxation_and_ground_state": ["The learned potential PET-MAD, first guess at the structure, which DFT may not use (10 atoms): 12 s on 4 vCPUs (Intel Xeon).", "r²SCAN single point, 5 runs (10 atoms): from 8 s (196 k-points, light settings) to 19 s (675 k-points) on 4 vCPUs (AMD EPYC), summing to 75 s.", "r²SCAN relaxation (10 atoms, 200 k-points, 5 steps): 9 s on 16 vCPUs (AMD EPYC).", "r²SCAN single point with band energies (10 atoms, 245 k-points, bands at 162 k-points): 12 s on 16 vCPUs (AMD EPYC).", "r²SCAN single point with density of states (10 atoms, 108 k-points, 864-point k-mesh for the density of states): 23 s on 4 vCPUs (AMD EPYC).", "r²SCAN+SOC single point with density of states (10 atoms, 108 k-points, 864-point k-mesh for the density of states): 23 s on 16 vCPUs (AMD EPYC).", "Together these used 19 vCPU-minutes."]}}